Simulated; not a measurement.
{"material": "amorphous SiO₂/largely crystalline HfO₂ with an oxide layer of 75% Ti and 25% Ge", "family": "dipole layers between amorphous silica and largely crystalline hafnia", "design": {"dopant": "Ti", "codopant": "Ge", "share": 25}, "added_cations_1e14_per_cm2": {"Ge": 1.81, "Ti": 5.44}, "method": "Learned potentials made this structure. NEP89 quenched the two films, and PET-MAD relaxed them, and then, with every mass set to 25 u, melted the middle of the stack at 5000 K, held it at 3200 K for 4.5 ps, cooled it to 1400 K in 9 ps and then to 100 K, and relaxed it. r²SCAN at 500 eV (PAW, Γ point, dipole correction) then relaxed it for up to 12 steps, towards 0.12 eV/Å. Atoms tagged 0 stayed where the potentials put them, and those tagged 2 moved as one body. The undoped stacks' and crystalline oxides' values were calculated beforehand in the DFT code, with the same PAW files. A threshold shift is the vacuum step of a blank, which is the same stack with a layer of HfO₂, less this stack's.", "check_against_measurements": "This method missed its check: for six elements, differences between mean shifts were 0.32 V off, where 0.25 was allowed and predicting no change gives 0.44. That supports a large change's direction, and not its size. The other quantities are unchecked. No measured shift was compared for Ge. Measured with Ti alone, in other stacks: about +0.25 V for 1 nm of its oxide (Maeng et al., Applied Physics Letters 96, 082905, 2010).", "limits": "There is no silicon channel, gate metal or fixed charge, and the layer was put at the interface by hand. The potentials have no explicit long-range electrostatics. PET-MAD's energies favour large dipoles more than r²SCAN's do, so it probably exaggerates differences between layers. The slab's free faces can set its gap. The melt's height is fixed by an assumed volume for each oxide, which the added thickness mostly repeats.", "note": "This is one small glass. Its step scatters from glass to glass by 0.6 to 1.2 V, depending on the layer, so only the mean of many is a prediction. A state's shares are as the DFT code divides it among the atoms, and another division would give other shares.", "zero_of_the_shifts": "The blank only adds HfO₂ to HfO₂, which should shift nothing, yet its vacuum step lies 0.26 ± 0.05 V from that of the stack with no layer, for an unknown cause. So the zero of these shifts is unsure by about that much, and those from the blank were mostly more negative than the measured ones. This layer's mean shift is negative from the blank and positive from the stack with no layer, so the calculation doesn't show which way it moves a threshold.", "threshold_shift_of_all_cells_V": {"mean": -0.078, "standard_error": 0.054, "cells": 124, "mean_from_the_stack_with_no_layer": 0.187}, "r2SCAN": {"vacuum_step_hafnia_less_silica_eV": -1.423, "slab_gap_eV": 3.42, "highest_filled_state_shares": {"Si": 0.0, "O": 0.95, "Hf": 0.05, "Ti": 0.0, "Ge": 0.0}, "lowest_empty_state_shares": {"Si": 0.0, "O": 0.21, "Hf": 0.05, "Ti": 0.73, "Ge": 0.0}, "threshold_shift_V": 0.571, "largest_force_left_eV_per_angstrom": 0.034, "dopants": {"Ge": {"effective_coordination_number": 3.94, "oxygen_bond_angstrom": 1.76, "share_of_its_oxygens_on_Si": 0.14, "share_of_its_oxygens_on_Hf": 0.57}, "Ti": {"effective_coordination_number": 4.34, "oxygen_bond_angstrom": 1.881, "share_of_its_oxygens_on_Si": 0.22, "share_of_its_oxygens_on_Hf": 0.61}}, "Si_O_Si_bridges": 44, "oxygens_on_one_Si": 8, "O_O_bonds": 0}, "structure_from_the_learned_potentials": {"cell_angstrom": [10.5, 10.5, 29.0], "elements": "Si O Si O O O O O O Si O O O O Si Si O Si O Si O O O O Si O Si Si O O Si O O Si Si Si O O O Si O Si O O O Si Si Si Si O O O O O O O O O O O Si Si O O Si O O Si O O O O O O O Hf Hf O O Hf O O O Hf O O Hf O Hf O O Hf O Hf O O Hf Hf O O Hf O O Hf O O O O Hf Hf Hf O O O O O Hf O Hf O O O O O O O O Hf Hf O O O Hf Hf Hf O O O O O O Hf Hf O O O O Ti Ti Ti O O O O Ti O Ge O O O Ti O O O O Ge Ti O", "tags": "000101000011010100011110011110011111011001010010000110010001110111100011112121111121212121212111112212112121222211122122222112111221221212221222111111111111111111111111", "positions_angstrom": [[9.522, 5.212, 6.494], [1.116, 10.161, 7.705], [8.882, 2.516, 6.487], [3.272, 2.034, 11.854], [2.77, 6.05, 5.662], [9.091, 3.347, 12.984], [8.828, 3.955, 5.71], [6.67, 3.954, 9.06], [2.35, 8.626, 5.78], [1.227, 9.735, 6.115], [9.671, 9.331, 18.999], [8.649, 7.208, 10.378], [7.623, 1.512, 6.22], [4.313, 8.15, 10.236], [9.323, 7.994, 6.434], [3.48, 4.422, 9.23], [2.025, 3.406, 5.399], [4.542, 7.228, 8.945], [2.175, 1.933, 7.45], [3.61, 0.636, 11.091], [8.091, 0.655, 10.687], [0.1, 1.261, 9.27], [5.198, 0.367, 10.733], [5.944, 7.46, 8.126], [6.15, 8.318, 6.746], [3.243, 9.814, 11.976], [9.074, 8.77, 14.141], [9.868, 7.941, 9.517], [2.758, 0.608, 9.708], [8.635, 5.38, 7.862], [1.447, 2.0, 5.993], [5.527, 8.548, 12.506], [6.38, 2.472, 11.03], [6.109, 9.501, 13.662], [8.607, 4.497, 11.932], [2.622, 3.556, 11.942], [1.71, 0.561, 5.272], [4.29, 3.044, 9.422], [3.302, 7.2, 12.598], [3.375, 7.465, 6.23], [9.518, 6.581, 5.652], [6.628, 0.904, 11.384], [7.717, 8.217, 6.326], [4.425, 5.704, 9.471], [3.365, 7.484, 7.855], [2.111, 4.739, 6.375], [9.751, 7.096, 11.628], [8.258, 4.146, 8.837], [6.875, 0.624, 7.386], [3.033, 4.495, 7.671], [9.944, 7.774, 7.94], [4.97, 9.64, 14.841], [1.171, 3.521, 12.618], [5.924, 9.937, 6.839], [8.842, 2.826, 8.085], [9.864, 9.484, 9.885], [4.935, 7.755, 5.775], [0.576, 4.932, 6.874], [10.242, 9.147, 5.746], [0.505, 7.322, 10.562], [9.183, 0.356, 9.463], [5.831, 2.685, 9.495], [5.98, 1.523, 8.379], [9.504, 8.286, 12.658], [4.056, 8.383, 11.819], [8.82, 4.239, 10.356], [7.452, 8.888, 14.299], [1.67, 0.915, 8.602], [10.326, 1.927, 6.115], [8.086, 10.448, 8.232], [2.423, 4.251, 10.455], [9.06, 4.863, 15.132], [3.54, 9.469, 17.333], [9.749, 5.65, 12.328], [1.45, 4.532, 23.724], [0.781, 7.301, 16.122], [8.455, 5.977, 22.193], [8.822, 3.789, 19.913], [8.453, 6.473, 19.888], [8.766, 5.078, 18.256], [2.295, 3.323, 16.234], [2.517, 8.001, 15.091], [6.698, 2.141, 21.718], [10.483, 2.476, 19.463], [1.444, 2.088, 23.661], [8.17, 0.408, 16.788], [3.199, 3.384, 23.3], [1.44, 6.214, 20.089], [6.7, 3.391, 23.304], [1.288, 0.93, 20.028], [4.953, 9.782, 23.72], [3.626, 2.601, 19.689], [10.197, 7.384, 21.703], [1.505, 10.289, 18.257], [8.55, 1.094, 19.933], [0.055, 1.241, 17.739], [10.409, 7.538, 19.597], [9.77, 1.138, 15.693], [6.703, 10.111, 21.907], [8.456, 9.789, 23.718], [5.008, 10.12, 18.606], [3.203, 4.855, 21.908], [1.736, 8.631, 19.385], [6.348, 7.149, 19.376], [10.2, 10.11, 21.896], [1.818, 3.498, 19.441], [3.198, 2.134, 21.712], [10.015, 6.682, 17.799], [4.953, 0.726, 22.198], [10.203, 8.638, 23.286], [1.451, 0.722, 22.185], [10.192, 2.138, 21.706], [6.876, 5.81, 17.883], [1.333, 5.661, 14.632], [7.71, 3.29, 17.812], [8.451, 2.096, 23.67], [4.953, 5.973, 22.197], [0.016, 3.999, 17.894], [3.205, 8.636, 23.29], [6.713, 7.389, 21.711], [3.207, 7.382, 21.708], [3.205, 10.107, 21.9], [4.947, 4.534, 23.728], [2.446, 0.505, 15.428], [4.678, 8.591, 19.774], [1.453, 7.341, 23.656], [6.427, 1.152, 18.38], [3.216, 7.134, 19.406], [7.103, 2.667, 19.698], [8.463, 7.345, 23.668], [6.702, 4.862, 21.914], [9.631, 7.666, 15.155], [8.451, 0.73, 22.192], [1.452, 5.968, 22.189], [6.741, 2.142, 16.503], [4.946, 2.091, 23.674], [5.341, 3.451, 19.869], [4.958, 7.342, 23.666], [8.452, 4.539, 23.725], [10.202, 4.856, 21.904], [4.858, 6.064, 20.163], [6.708, 8.639, 23.296], [10.199, 3.385, 23.296], [1.454, 9.782, 23.711], [7.241, 4.883, 12.725], [3.915, 4.243, 17.923], [3.469, 4.503, 12.972], [3.105, 5.996, 13.99], [1.905, 4.41, 17.703], [7.702, 4.065, 14.402], [0.252, 2.682, 15.009], [4.715, 6.937, 17.864], [4.307, 5.83, 15.367], [4.608, 0.819, 20.117], [0.136, 4.108, 13.992], [6.554, 0.426, 12.939], [3.194, 1.861, 16.296], [3.113, 1.34, 18.05], [6.873, 9.072, 18.621], [9.756, 10.216, 14.392], [5.076, 5.355, 16.943], [0.804, 9.165, 16.802], [2.086, 6.205, 17.529], [4.875, 1.685, 16.028], [8.082, 2.212, 15.049], [3.357, 9.443, 15.54], [8.261, 10.329, 18.516], [6.314, 4.065, 15.738]]}, "structure_after_r2SCAN": {"cell_angstrom": [10.5, 10.5, 29.0], "elements": "Si O Si O O O O O O Si O O O O Si Si O Si O Si O O O O Si O Si Si O O Si O O Si Si Si O O O Si O Si O O O Si Si Si Si O O O O O O O O O O O Si Si O O Si O O Si O O O O O O O Hf Hf O O Hf O O O Hf O O Hf O Hf O O Hf O Hf O O Hf Hf O O Hf O O Hf O O O O Hf Hf Hf O O O O O Hf O Hf O O O O O O O O Hf Hf O O O Hf Hf Hf O O O O O O Hf Hf O O O O Ti Ti Ti O O O O Ti O Ge O O O Ti O O O O Ge Ti O", "tags": "000101000011010100011110011110011111011001010010000110010001110111100011112121111121212121212111112212112121222211122122222112111221221212221222111111111111111111111111", "positions_angstrom": [[9.522, 5.212, 6.494], [1.116, 10.161, 7.705], [8.882, 2.516, 6.487], [3.403, 1.96, 11.781], [2.77, 6.05, 5.662], [9.3, 3.27, 12.934], [8.828, 3.955, 5.71], [6.67, 3.954, 9.06], [2.35, 8.626, 5.78], [1.227, 9.735, 6.115], [10.054, 9.028, 18.83], [8.826, 7.128, 10.416], [7.623, 1.512, 6.22], [4.34, 8.194, 10.187], [9.323, 7.994, 6.434], [3.496, 4.423, 9.213], [2.025, 3.406, 5.399], [4.542, 7.228, 8.945], [2.175, 1.933, 7.45], [3.677, 0.545, 11.044], [8.131, 0.693, 10.662], [0.112, 1.261, 9.262], [5.263, 0.3, 10.67], [5.944, 7.46, 8.126], [6.15, 8.318, 6.746], [3.369, 9.752, 11.999], [9.368, 8.651, 14.04], [9.948, 7.943, 9.507], [2.767, 0.536, 9.693], [8.635, 5.38, 7.862], [1.447, 2.0, 5.993], [5.706, 8.457, 12.381], [6.364, 2.446, 11.034], [6.334, 9.366, 13.547], [8.813, 4.45, 11.916], [2.749, 3.466, 11.865], [1.71, 0.561, 5.272], [4.307, 3.047, 9.39], [3.49, 7.096, 12.515], [3.375, 7.465, 6.23], [9.518, 6.581, 5.652], [6.659, 0.876, 11.346], [7.717, 8.217, 6.326], [4.429, 5.71, 9.482], [3.365, 7.484, 7.855], [2.111, 4.739, 6.375], [10.033, 6.986, 11.554], [8.258, 4.146, 8.837], [6.875, 0.624, 7.386], [3.033, 4.495, 7.671], [9.944, 7.774, 7.94], [5.268, 9.36, 14.798], [1.32, 3.354, 12.559], [5.924, 9.937, 6.839], [8.842, 2.826, 8.085], [9.862, 9.476, 9.891], [4.935, 7.755, 5.775], [0.576, 4.932, 6.874], [10.242, 9.147, 5.746], [0.687, 7.31, 10.414], [9.2, 0.354, 9.447], [5.84, 2.68, 9.495], [5.98, 1.523, 8.379], [9.902, 8.165, 12.602], [4.191, 8.335, 11.786], [8.872, 4.192, 10.335], [7.741, 8.793, 14.074], [1.67, 0.915, 8.602], [10.326, 1.927, 6.115], [8.086, 10.448, 8.232], [2.438, 4.207, 10.424], [9.312, 4.695, 15.19], [3.847, 9.198, 17.228], [10.032, 5.536, 12.244], [1.838, 4.204, 23.538], [1.017, 7.062, 15.988], [8.843, 5.649, 22.008], [9.17, 3.471, 19.73], [8.836, 6.152, 19.715], [9.101, 4.776, 18.053], [2.684, 3.115, 16.076], [2.8, 7.751, 14.977], [7.086, 1.813, 21.532], [10.866, 2.213, 19.307], [1.832, 1.76, 23.476], [8.525, 0.146, 16.618], [3.587, 3.056, 23.115], [1.826, 5.9, 19.9], [7.088, 3.063, 23.119], [1.684, 0.649, 19.862], [5.341, 9.454, 23.535], [3.984, 2.303, 19.53], [10.585, 7.056, 21.517], [1.864, 10.005, 18.113], [8.889, 0.758, 19.767], [0.412, 0.987, 17.599], [10.792, 7.226, 19.432], [10.106, 0.977, 15.589], [7.091, 9.783, 21.722], [8.844, 9.461, 23.533], [5.389, 9.802, 18.444], [3.591, 4.527, 21.723], [2.1, 8.334, 19.233], [6.728, 6.865, 19.22], [10.588, 9.782, 21.711], [2.183, 3.213, 19.29], [3.586, 1.806, 21.527], [10.351, 6.401, 17.631], [5.341, 0.397, 22.013], [10.591, 8.31, 23.101], [1.839, 0.394, 22.0], [10.58, 1.81, 21.521], [7.213, 5.53, 17.721], [1.574, 5.484, 14.539], [8.051, 2.991, 17.636], [8.839, 1.768, 23.484], [5.341, 5.645, 22.012], [0.385, 3.737, 17.755], [3.593, 8.308, 23.105], [7.101, 7.061, 21.526], [3.595, 7.054, 21.522], [3.593, 9.779, 21.714], [5.335, 4.206, 23.543], [2.735, 0.256, 15.322], [5.081, 8.301, 19.641], [1.841, 7.013, 23.47], [6.764, 0.854, 18.18], [3.595, 6.858, 19.233], [7.46, 2.341, 19.518], [8.851, 7.017, 23.483], [7.09, 4.534, 21.729], [9.846, 7.539, 15.086], [8.839, 0.401, 22.006], [1.84, 5.64, 22.004], [7.047, 1.86, 16.34], [5.334, 1.763, 23.489], [5.706, 3.14, 19.702], [5.346, 7.014, 23.481], [8.84, 4.211, 23.54], [10.59, 4.528, 21.719], [5.243, 5.77, 19.978], [7.096, 8.311, 23.111], [10.587, 3.057, 23.111], [1.842, 9.454, 23.526], [7.501, 4.868, 12.774], [4.258, 4.053, 17.813], [3.64, 4.402, 12.853], [3.36, 5.878, 13.906], [2.262, 4.176, 17.56], [7.961, 3.927, 14.377], [0.556, 2.56, 14.96], [5.088, 6.729, 17.693], [4.604, 5.629, 15.217], [4.993, 0.513, 19.934], [0.376, 3.977, 13.958], [6.63, 0.358, 12.892], [3.532, 1.621, 16.135], [3.47, 1.101, 17.874], [7.257, 8.78, 18.455], [10.081, 10.08, 14.28], [5.396, 5.13, 16.793], [1.149, 8.911, 16.656], [2.428, 5.969, 17.351], [5.196, 1.444, 15.789], [8.408, 2.035, 14.93], [3.631, 9.19, 15.443], [8.642, 10.022, 18.336], [6.571, 3.812, 15.654]]}, "run_times": ["melt and quench of 2 cells with the learned potential PET-MAD, 64 runs (168 atoms): 2,078 to 5,121 s each on 4 vCPUs (AMD EPYC, Intel Xeon).", "r²SCAN relaxation, 128 runs (168 atoms): 101 to 669 s each on 16 vCPUs (AMD EPYC, Intel Xeon).", "HSE06 single point, 4 runs (168 atoms): 376 to 597 s each on 16 vCPUs (AMD EPYC)."]}